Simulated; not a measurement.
{"formula": "CrO(SeO4)", "space_group": "P-1", "property": "surface energy and band edges", "of": {"face": "(1 0 -1)", "terminations": ["O, with O at 0.09 Å, O at 0.20 Å and Se at 0.36 Å beneath it as cut", "O, with O at 0.32 Å and Cr at 0.94 Å beneath it as cut"]}, "method": {"name": "r²SCAN on a slab, with HSE06 for the band edges that are marked so", "program": "dft", "known_error": "We haven't tested such a face's values against measurement."}, "notes": ["The slab was started in the crystal's magnetic order, and no other was tried at the face.", "The moments are sizes, for each element's outermost atoms, however deep those lie. Each is within a sphere whose radius is about 0.4 of its atom's shortest bond, so a change in that bond at the face changes the value by that alone.", "The cut breaks 5.6 Cr–O (1.84 to 1.97 Å) and 2.8 Se–O (1.64 Å) bonds per nm², for the two new faces together.", "The slab's two sides differ, so its energy and stress are their means, and any pair of numbers is in the order of the terminations.", "The slab's atoms weren't shaken in DFT, so any distortion that orders the orbitals at the face may have been missed. In our tests with a U on six faces whose ions have a choice of orbitals, shaking lowered two surface energies, by 12 and 23%.", "The slab is bare and stoichiometric. A learned potential (PET-OMat) chose its cut and starting positions, from which r²SCAN relaxed it, with its middle held. A reconstruction may have been missed.", "The remaining notes are on the crystal's structure and ground state.", "r²SCAN can choose the wrong magnetic order, or give one to a crystal that really has none."], "caution": "Some of these results are doubtful; see the notes after them.", "structure": {"cell": {"a": 5.242, "b": 5.265, "c": 7.008, "alpha": 109.67, "beta": 109.46, "gamma": 91.14}, "sites": [["Cr", "1a", 0, 0, 0], ["Cr", "1b", 0, 0, 0.5], ["Se", "2i", 0.3788, 0.6244, 0.2512], ["O", "2i", 0.0442, 0.9585, 0.7419], ["O", "2i", 0.2507, 0.7336, 0.0482], ["O", "2i", 0.2748, 0.7575, 0.4583], ["O", "2i", 0.2855, 0.3237, 0.6558], ["O", "2i", 0.3174, 0.2908, 0.1579]], "relaxed_in": "r²SCAN", "starting_structure": "a calculated one from the Alexandria database", "slab": {"atoms": 140, "thickness_A": 23.8, "surface_cell": {"a": 7.34, "b": 10.28, "gamma": 108.8}}}, "values": {"mean_surface_energy_J_per_m2": 0.3, "ionisation_energy_eV": null, "electron_affinity_eV": null, "mean_tensile_surface_stress_averaged_over_directions_N_per_m": 0.3, "outer_atoms_move_out_from_slab_middle_A": [{"O": -0.21}, {"O": 0.29}], "moment_within_spheres_of_topmost_atoms_μB": [{"Cr": 1.44}, {"Cr": 0.03}], "their_moment_within_spheres_in_the_crystal_μB": [{"Cr": 2.01}, {"Cr": 1.39}]}, "ground_state": {"method": "r²SCAN", "program": "dft", "energy_above_hull_meV_per_atom": 55, "magnetic_order": "antiferromagnetic", "kind_of_order_is_decided_in_this_method": false}, "notes_on_the_results": {"notes": ["Once relaxed, the slab seems to have an electric field inside, which tilts its levels from one face to the other. So its levels are unreliable, and aren't given as values.", "Relaxing moves O atoms by up to 1.4 Å, so the values are of a face that has rearranged, and may no longer end as it was cut.", "Another cut of this face, which the learned potential puts about as low or lower, wasn't calculated to the end or failed a check.", "The remaining notes are on the crystal's structure and ground state.", "The magnetic order is undecided, since the lowest states are too close to rank with confidence.", "Without a U, the gap in r²SCAN of a compound with moments on an open d shell can be several times too narrow."]}, "run_times": {"this_property": ["The learned potential PET-OMat, first guess at the structure, which DFT may not use (28 atoms): 12 s on 4 vCPUs (AMD EPYC).", "The learned potential PET-OMat, screening and relaxations of candidate slabs, 4 runs: from 3.3 min (at most 96 atoms, 1 face) to 11 min (at most 96 atoms, 10 faces) on 16 vCPUs, summing to 27 min.", "r²SCAN relaxation in a fixed cell, 5 runs (spin-polarised, cell with vacuum): from 2.9 min (56 atoms, 9 k-points, 8 steps) to 12 min (140 atoms, 9 k-points, 8 steps) on 16 vCPUs (Intel Xeon), summing to 31 min.", "r²SCAN single point, 13 runs (spin-polarised): from 16 s (28 atoms, 96 k-points) to 15 min (140 atoms, 12 k-points, cell with vacuum) on 16 vCPUs, summing to 57 min.", "r²SCAN single point, 2 runs (140 atoms, 48 k-points, spin-polarised, cell with vacuum): 13 to 24 min each on 32 vCPUs (AMD EPYC).", "r²SCAN single point with band energies, 4 runs (spin-polarised): from 12 s (28 atoms, 3×3×3 k-mesh, bands at 1 k-point) to 15 min (140 atoms, 12 k-points, bands at 17 k-points, cell with vacuum) on 16 vCPUs (Intel Xeon), summing to 21 min.", "HSE06 single point with band energies (28 atoms, 3×3×3 k-mesh, bands at 3 k-points, spin-polarised): 2.0 min on 16 vCPUs (Intel Xeon).", "HSE06 single point, 2 runs (84 atoms, 6 k-points, spin-polarised, cell with vacuum): 24 to 25 min each on 16 vCPUs (Intel Xeon).", "Together these used 70 vCPU-hours.", "These runs were for 4 cuts of its faces together."]}}